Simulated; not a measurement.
{"series": "adsorption of a growth species, as the crystal changes (reaction: GaH(g) → GaH*; face: (10-10); cover: none)", "what_changes": "the crystal", "about": "These values are gathered from the members' own records, and the series may have further members that aren't given here. A pair of members is compared in the methods that have both. The methods disagree on it if two put it in opposite orders, each by more than any stated margin, and it's otherwise too close to tell if one is within that margin. Signs are counted likewise. A percentage is null where the mean size is within the margin. Agreement between methods doesn't show that they're right.", "quantities": [{"quantity": "the adsorption energy, in eV", "methods_and_checks": ["Plane-wave PAW DFT on slabs in the DFT code, with no zero-point terms. A learned potential proposed the structures, r²SCAN+rVV10 converged them, and any other method is a single point on those. This sort of step hasn't been checked against measurements. Where 17 of our saddles' energies from the gas were set against experiments, mostly for small molecules on silicon and metals, r²SCAN+rVV10 was off by 0.38 eV on average (70% of their mean size), and too low in 16. On the same structures the error was 0.30 eV (55%) in rev-vdW-DF2, 0.28 eV (51%) in RPBE. RPBE has no dispersion term, so can put a state that dispersion binds, as it does a large adsorbed molecule, far too high. The methods' agreement is therefore also counted without it."], "members": [{"member": "AlN", "r²SCAN+rVV10": -2.53, "HSE06-D3(BJ)": -2.56, "rev-vdW-DF2": -2.18, "RPBE": -1.79, "ωB97M-V": -2.28}, {"member": "GaN", "r²SCAN+rVV10": -2.64, "HSE06-D3(BJ)": -2.62, "rev-vdW-DF2": -2.27, "RPBE": -1.85, "ωB97M-V": -2.39}, {"member": "InN", "r²SCAN+rVV10": -3.05, "HSE06-D3(BJ)": -3.0, "rev-vdW-DF2": -2.62, "RPBE": -2.22}], "agreement": {"margin": 0.03, "all methods but RPBE": {"on_each_member's_sign": {"agree": 3, "disagree": 0}, "on_each_pair's_order": {"agree": 3, "disagree": 0}}, "all methods": {"on_each_member's_sign": {"agree": 3, "disagree": 0}, "on_each_pair's_order": {"agree": 3, "disagree": 0}}, "HSE06-D3(BJ) against r²SCAN+rVV10": {"on_each_member's_sign": {"agree": 3, "disagree": 0}, "on_each_pair's_order": {"agree": 3, "disagree": 0}, "mean_difference": 0.0133, "mean_absolute_difference_as_percent_of_the_mean_size": 1.2, "mean_absolute_difference_in_changes_between_members_as_percent_of_their_mean_size": 15.4}, "rev-vdW-DF2 against r²SCAN+rVV10": {"on_each_member's_sign": {"agree": 3, "disagree": 0}, "on_each_pair's_order": {"agree": 3, "disagree": 0}, "mean_difference": 0.383, "mean_absolute_difference_as_percent_of_the_mean_size": 14.0, "mean_absolute_difference_in_changes_between_members_as_percent_of_their_mean_size": 15.4}, "ωB97M-V against r²SCAN+rVV10": {"on_each_member's_sign": {"agree": 2, "disagree": 0}, "on_each_pair's_order": {"agree": 1, "disagree": 0}, "mean_difference": 0.25, "mean_absolute_difference_as_percent_of_the_mean_size": 9.7, "mean_absolute_difference_in_changes_between_members_as_percent_of_their_mean_size": 0.0}, "RPBE against r²SCAN+rVV10": {"on_each_member's_sign": {"agree": 3, "disagree": 0}, "on_each_pair's_order": {"agree": 3, "disagree": 0}, "mean_difference": 0.787, "mean_absolute_difference_as_percent_of_the_mean_size": 28.7, "mean_absolute_difference_in_changes_between_members_as_percent_of_their_mean_size": 17.3}}}]}